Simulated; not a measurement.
{"formula": "Ag3SnF8", "space_group": "C222", "property": "magnetocrystalline anisotropy and orbital moments", "method": {"name": "r²SCAN with spin–orbit coupling, by second variation with a local stand-in for r²SCAN's exchange–correlation kernel in the spins' response", "program": "dft", "known_error": "On 20 ferromagnetic metals in our tests, given their measured structures and orders, it had the measured easy direction for 15 and the anisotropy constant within a factor of two for 10, but another order can reverse its sign."}, "notes": ["These values belong to the calculated collinear order, which may well not be the real one, and another order would have others.", "The finest k-mesh has 2,400 points, with 123 empty bands and a smearing of 0.1 eV.", "An element's sites are numbered as they come in the structure.", "The remaining notes are on the crystal's structure and ground state.", "Without a U, r²SCAN can turn an insulating oxide or halide with moments into a metal.", "r²SCAN can give a metal moments that are too large, or that the real one lacks, and can choose the wrong order."], "caution": "Some of these results are doubtful; see the notes after them.", "structure": {"cell": {"a": 5.629, "b": 10.987, "c": 6.924}, "sites": [["Ag", "2a", 0, 0, 0], ["Ag", "4k", 0.25, 0.25, 0.7625], ["Sn", "2d", 0, 0, 0.5], ["F", "4g", 0, 0.193, 0], ["F", "4h", 0, 0.1826, 0.5], ["F", "8l", 0.2402, 0.0126, 0.7056]], "relaxed_in": "r²SCAN", "starting_structure": "a calculated one from the Alexandria database"}, "values": {"anisotropy_constant_MJ_per_m3": null}, "ground_state": {"method": "r²SCAN", "program": "dft", "energy_above_hull_meV_per_atom": 69, "magnetic_order": "ferromagnetic", "kind_of_order_is_decided_in_this_method": false}, "notes_on_the_results": {"notes": ["None of the figures below is given as a value, since it is an oxide or a halide that comes out as a metal, which is often false and then spoils the anisotropy.", "Spin–orbit coupling is added to the collinear state by second variation. In r²SCAN the spin moments within atomic spheres are Ag1 0.31, Ag2 0.16, F1 0.12 μB. The net spin moment gives μ₀M = 0.05 T.", "The easiest direction comes out as c. Spins along a cost 0.097 meV per magnetic atom more, and along b, the hardest, 0.306. The barrier between the first two is K = 0.217 MJ/m³, to within about 0.318 from the k-points and their smearing.", "Orbital moments within atomic spheres, in second variation, with the spins along c and then along a, and positive where parallel to the atom's spin: Ag1 0.097 and 0.127; Ag2 0.033 and 0.047; F1 −0.013 and −0.015 μB.", "The remaining notes are on the crystal's structure and ground state.", "The magnetic order is undecided, since the lowest states are too close to rank with confidence."]}, "run_times": {"this_property": ["r²SCAN single point with force-theorem magnetic anisotropy, 2 runs (12 atoms, 300 k-points, spin-polarised): 1.7 min and 4.9 min (2,400-point k-mesh for the non-self-consistent bands) on 16 vCPUs (AMD EPYC).", "pymatgen, Ewald sums of magnetic dipoles: 1 s on 4 vCPUs (AMD EPYC).", "Together these used 1.8 vCPU-hours."]}}